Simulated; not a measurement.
{"material": "amorphous SiO₂/largely crystalline HfO₂ with an oxide layer of 50% Al and 50% Mg", "family": "dipole layers between amorphous silica and largely crystalline hafnia", "design": {"dopant": "Al", "codopant": "Mg", "share": 50}, "added_cations_1e14_per_cm2": {"Al": 3.63, "Mg": 3.63}, "method": "Learned potentials made this structure. NEP89 quenched the two films, and PET-MAD relaxed them, and then, with every mass set to 25 u, melted the middle of the stack at 5000 K, held it at 3200 K for 4.5 ps, cooled it to 1400 K in 9 ps and then to 100 K, and relaxed it. r²SCAN at 500 eV (PAW, Γ point, dipole correction) then relaxed it for up to 12 steps, towards 0.12 eV/Å. Atoms tagged 0 stayed where the potentials put them, and those tagged 2 moved as one body. The undoped stacks' and crystalline oxides' values were calculated beforehand in the DFT code, with the same PAW files. A threshold shift is the vacuum step of a blank, which is the same stack with a layer of HfO₂, less this stack's.", "check_against_measurements": "This method missed its check: for six elements, differences between mean shifts were 0.32 V off, where 0.25 was allowed and predicting no change gives 0.44. That supports a large change's direction, and not its size. The other quantities are unchecked. Measured with Al alone, in other stacks: +40 mV for each 10¹⁴/cm² (Suarez-Segovia et al., IEEE Electron Device Letters), and +0.12 V for 0.56 nm of its oxide (Zheng et al., IEEE Transactions on Electron Devices, 2022).", "limits": "There is no silicon channel, gate metal or fixed charge, and the layer was put at the interface by hand. The potentials have no explicit long-range electrostatics. PET-MAD's energies favour large dipoles more than r²SCAN's do, so it probably exaggerates differences between layers. The slab's free faces can set its gap. The melt's height is fixed by an assumed volume for each oxide, which the added thickness mostly repeats.", "note": "This is one small glass. Its step scatters from glass to glass by 0.6 to 1.2 V, depending on the layer, so only the mean of many is a prediction. A state's shares are as the DFT code divides it among the atoms, and another division would give other shares.", "zero_of_the_shifts": "The blank only adds HfO₂ to HfO₂, which should shift nothing, yet its vacuum step lies 0.26 ± 0.05 V from that of the stack with no layer, for an unknown cause. So the zero of these shifts is unsure by about that much, and those from the blank were mostly more negative than the measured ones.", "threshold_shift_of_all_cells_V": {"mean": -0.264, "standard_error": 0.083, "cells": 128, "mean_from_the_stack_with_no_layer": 0.0}, "r2SCAN": {"vacuum_step_hafnia_less_silica_eV": -1.56, "slab_gap_eV": 4.455, "highest_filled_state_shares": {"O": 0.95, "Si": 0.0, "Hf": 0.05, "Mg": 0.0, "Al": 0.0}, "lowest_empty_state_shares": {"O": 0.47, "Si": 0.01, "Hf": 0.45, "Mg": 0.03, "Al": 0.02}, "threshold_shift_V": 0.284, "largest_force_left_eV_per_angstrom": 0.104, "dopants": {"Al": {"effective_coordination_number": 4.04, "oxygen_bond_angstrom": 1.773, "share_of_its_oxygens_on_Si": 0.62, "share_of_its_oxygens_on_Hf": 0.38}, "Mg": {"effective_coordination_number": 4.08, "oxygen_bond_angstrom": 2.011, "share_of_its_oxygens_on_Si": 0.5, "share_of_its_oxygens_on_Hf": 0.5}}, "Si_O_Si_bridges": 39, "oxygens_on_one_Si": 18, "O_O_bonds": 0}, "structure_from_the_learned_potentials": {"cell_angstrom": [10.5, 10.5, 28.0], "elements": "O O O O O O Si O Si Si Si O O O O O Si Si Si O O O O O O Si Si Si O O O Si O O O O Si O O O O Si O O O O Si Si O O Si Si O O Si O O O O O Si Si Si Si O O O Si O O O Si O O Hf O O Hf Hf Hf O O O Hf O O O O Hf O O O Hf O O Hf O O O O Hf O Hf O O Hf O O O O O O Hf Hf Hf O Hf Hf O O O Hf Hf O Hf O O O Hf O Hf O O O O O O O O Hf Hf O O Hf Mg O Mg Al O O O O O Al O O Al Mg O Mg Al O", "tags": "010001100100101110101101100111011110100001101111011100001100000110101010222211121121122122122121222111221222211122111111122211121211212121222211111111111111111111", "positions_angstrom": [[2.609, 7.785, 8.119], [7.909, 4.668, 11.628], [5.663, 5.964, 8.336], [4.306, 8.141, 6.171], [8.296, 1.01, 6.008], [6.629, 6.775, 12.132], [6.544, 10.217, 13.71], [8.242, 5.737, 7.331], [5.286, 4.387, 8.27], [8.772, 3.316, 11.061], [10.488, 8.053, 6.285], [6.395, 3.799, 7.261], [3.267, 2.988, 10.362], [2.153, 3.563, 5.551], [5.645, 3.666, 9.668], [1.364, 9.876, 9.133], [2.715, 4.489, 10.658], [8.825, 5.439, 5.845], [1.268, 8.262, 8.974], [3.838, 4.085, 7.608], [6.983, 9.953, 9.939], [2.634, 4.506, 12.283], [0.274, 1.742, 5.841], [7.836, 2.036, 11.101], [0.446, 7.29, 18.94], [6.728, 1.001, 6.338], [0.624, 3.317, 6.085], [7.026, 1.182, 18.387], [7.683, 6.699, 9.72], [9.748, 0.015, 10.607], [6.477, 1.127, 7.966], [5.841, 0.172, 9.104], [10.029, 3.199, 12.078], [0.168, 8.671, 13.211], [3.683, 5.659, 10.196], [6.797, 8.0, 7.355], [0.401, 3.454, 9.204], [1.538, 8.068, 5.767], [9.853, 0.628, 8.035], [2.889, 5.972, 6.096], [6.051, 10.086, 5.914], [2.805, 5.772, 13.241], [0.827, 1.955, 9.638], [4.785, 4.361, 5.191], [4.951, 1.075, 10.118], [1.255, 4.578, 9.984], [4.815, 2.21, 13.516], [0.192, 0.476, 9.409], [9.567, 6.902, 5.547], [9.338, 3.711, 9.601], [0.386, 7.544, 12.059], [7.965, 6.328, 11.285], [9.976, 4.324, 5.515], [4.895, 9.647, 8.236], [7.15, 6.618, 8.148], [6.222, 2.207, 5.354], [4.21, 6.607, 12.977], [1.024, 7.752, 10.54], [7.487, 4.775, 5.082], [0.604, 3.731, 7.639], [3.409, 4.463, 6.074], [5.507, 8.925, 6.917], [6.265, 3.812, 5.64], [4.81, 2.606, 10.557], [1.855, 10.151, 17.422], [0.049, 7.833, 7.937], [7.628, 10.139, 12.578], [2.859, 7.511, 6.536], [9.413, 6.835, 11.794], [9.984, 9.557, 5.936], [0.242, 0.326, 15.412], [9.77, 0.587, 6.428], [8.79, 3.628, 20.904], [1.797, 8.879, 20.911], [7.041, 10.293, 21.389], [3.541, 1.233, 22.918], [2.862, 1.972, 16.26], [3.606, 0.785, 17.599], [1.782, 3.591, 18.768], [5.292, 2.38, 22.492], [1.469, 6.636, 12.925], [3.303, 2.453, 13.927], [3.546, 8.924, 22.869], [9.189, 7.914, 18.494], [3.561, 2.326, 18.882], [1.794, 6.157, 21.101], [7.043, 6.484, 22.914], [0.056, 4.609, 19.273], [7.042, 5.043, 21.388], [1.793, 3.63, 20.907], [9.767, 8.843, 16.865], [5.295, 3.626, 20.905], [3.542, 10.292, 21.393], [6.791, 7.647, 17.965], [8.792, 8.877, 20.908], [6.845, 5.892, 16.817], [0.044, 6.484, 22.916], [5.291, 0.906, 21.104], [7.043, 1.234, 22.914], [7.685, 3.893, 16.932], [0.842, 8.904, 15.11], [2.913, 5.186, 14.759], [8.791, 2.381, 22.489], [3.544, 3.675, 22.863], [3.542, 4.796, 19.312], [1.795, 7.628, 22.494], [1.793, 0.907, 21.103], [0.042, 1.235, 22.916], [3.544, 6.482, 22.914], [0.472, 2.194, 18.132], [5.118, 4.946, 17.224], [7.174, 0.407, 15.032], [0.042, 10.294, 21.392], [3.543, 5.043, 21.388], [10.371, 0.445, 17.421], [1.876, 7.532, 16.269], [5.194, 3.646, 18.822], [3.296, 6.209, 16.733], [3.598, 7.504, 18.398], [10.478, 9.909, 19.204], [4.776, 7.086, 15.644], [5.293, 7.629, 22.49], [1.793, 2.38, 22.492], [0.042, 8.925, 22.867], [5.249, 8.709, 18.689], [3.586, 9.998, 19.315], [8.471, 3.13, 14.367], [8.792, 0.904, 21.101], [1.851, 8.657, 18.809], [5.291, 8.878, 20.905], [7.295, 2.226, 15.735], [2.222, 4.442, 16.972], [5.293, 6.155, 21.099], [6.901, 4.99, 19.278], [7.04, 8.926, 22.864], [5.838, 3.001, 14.546], [7.043, 3.677, 22.866], [4.809, 9.741, 17.014], [0.04, 3.676, 22.863], [0.042, 5.044, 21.389], [8.793, 7.629, 22.492], [8.793, 6.156, 21.102], [2.573, 9.719, 14.634], [8.647, 4.119, 18.75], [7.064, 4.287, 13.491], [8.745, 6.04, 17.771], [4.94, 6.669, 11.094], [2.465, 3.509, 15.366], [6.775, 10.271, 19.134], [5.18, 0.632, 13.435], [7.181, 2.491, 19.294], [8.323, 1.14, 17.375], [5.264, 2.92, 12.106], [5.722, 7.004, 13.987], [5.862, 8.774, 14.065], [0.923, 2.957, 14.717], [10.069, 3.064, 13.755], [1.971, 1.099, 14.684], [5.765, 1.754, 17.421], [4.264, 9.011, 15.272], [8.082, 0.269, 11.035], [6.888, 5.86, 14.748]]}, "structure_after_r2SCAN": {"cell_angstrom": [10.5, 10.5, 28.0], "elements": "O O O O O O Si O Si Si Si O O O O O Si Si Si O O O O O O Si Si Si O O O Si O O O O Si O O O O Si O O O O Si Si O O Si Si O O Si O O O O O Si Si Si Si O O O Si O O O Si O O Hf O O Hf Hf Hf O O O Hf O O O O Hf O O O Hf O O Hf O O O O Hf O Hf O O Hf O O O O O O Hf Hf Hf O Hf Hf O O O Hf Hf O Hf O O O Hf O Hf O O O O O O O O Hf Hf O O Hf Mg O Mg Al O O O O O Al O O Al Mg O Mg Al O", "tags": "010001100100101110101101100111011110100001101111011100001100000110101010222211121121122122122121222111221222211122111111122211121211212121222211111111111111111111", "positions_angstrom": [[2.609, 7.785, 8.119], [7.816, 4.594, 11.5], [5.663, 5.964, 8.336], [4.306, 8.141, 6.171], [8.296, 1.01, 6.008], [6.574, 6.704, 12.043], [6.411, 10.117, 13.568], [8.242, 5.737, 7.331], [5.286, 4.387, 8.27], [8.673, 3.247, 10.936], [10.488, 8.053, 6.285], [6.395, 3.799, 7.261], [3.256, 2.96, 10.269], [2.153, 3.563, 5.551], [5.661, 3.659, 9.655], [1.366, 9.863, 9.137], [2.669, 4.452, 10.554], [8.825, 5.439, 5.845], [1.264, 8.252, 8.963], [3.838, 4.085, 7.608], [6.989, 9.891, 9.878], [2.576, 4.472, 12.172], [0.274, 1.742, 5.841], [7.744, 1.962, 11.002], [0.205, 7.207, 18.774], [6.728, 1.001, 6.338], [0.624, 3.317, 6.085], [6.826, 1.093, 18.165], [7.698, 6.707, 9.69], [9.743, -0.008, 10.599], [6.477, 1.127, 7.966], [5.851, 0.159, 9.09], [9.943, 3.133, 11.93], [0.032, 8.604, 13.115], [3.64, 5.608, 10.076], [6.797, 8.0, 7.355], [0.346, 3.414, 9.181], [1.538, 8.068, 5.767], [9.853, 0.628, 8.035], [2.889, 5.972, 6.096], [6.051, 10.086, 5.914], [2.75, 5.727, 13.126], [0.82, 1.935, 9.637], [4.785, 4.361, 5.191], [4.964, 1.053, 10.116], [1.178, 4.546, 9.966], [4.66, 2.112, 13.38], [0.19, 0.458, 9.404], [9.567, 6.902, 5.547], [9.255, 3.624, 9.48], [0.324, 7.474, 11.996], [7.929, 6.255, 11.233], [9.976, 4.324, 5.515], [4.895, 9.647, 8.236], [7.15, 6.618, 8.148], [6.222, 2.207, 5.354], [4.145, 6.548, 12.838], [0.996, 7.705, 10.504], [7.487, 4.775, 5.082], [0.604, 3.731, 7.639], [3.409, 4.463, 6.074], [5.507, 8.925, 6.917], [6.265, 3.812, 5.64], [4.796, 2.594, 10.499], [1.642, 10.055, 17.15], [0.049, 7.833, 7.937], [7.562, 10.052, 12.5], [2.859, 7.511, 6.536], [9.388, 6.698, 11.751], [9.984, 9.557, 5.936], [0.066, 0.253, 15.185], [9.77, 0.587, 6.428], [8.583, 3.537, 20.62], [1.59, 8.788, 20.626], [6.834, 10.202, 21.105], [3.334, 1.142, 22.634], [2.711, 1.884, 16.0], [3.394, 0.678, 17.351], [1.584, 3.486, 18.51], [5.085, 2.289, 22.208], [1.423, 6.619, 12.892], [3.119, 2.336, 13.661], [3.339, 8.833, 22.585], [8.979, 7.849, 18.285], [3.347, 2.22, 18.634], [1.587, 6.066, 20.817], [6.836, 6.393, 22.629], [-0.123, 4.524, 19.002], [6.835, 4.952, 21.104], [1.586, 3.538, 20.622], [9.626, 8.733, 16.641], [5.088, 3.535, 20.621], [3.335, 10.201, 21.108], [6.626, 7.564, 17.753], [8.585, 8.786, 20.623], [6.667, 5.789, 16.633], [-0.163, 6.392, 22.631], [5.084, 0.815, 20.819], [6.836, 1.143, 22.63], [7.532, 3.789, 16.694], [0.711, 8.824, 15.007], [2.858, 5.1, 14.62], [8.584, 2.29, 22.205], [3.337, 3.584, 22.579], [3.34, 4.716, 19.001], [1.588, 7.537, 22.209], [1.586, 0.816, 20.818], [-0.165, 1.144, 22.632], [3.337, 6.391, 22.63], [0.263, 2.116, 17.867], [4.948, 4.791, 16.972], [6.977, 0.274, 14.928], [-0.164, 10.203, 21.108], [3.336, 4.952, 21.103], [10.167, 0.37, 17.183], [1.766, 7.477, 16.263], [5.008, 3.499, 18.559], [3.19, 6.052, 16.631], [3.462, 7.381, 18.256], [10.266, 9.826, 18.937], [4.671, 6.976, 15.519], [5.086, 7.538, 22.205], [1.586, 2.289, 22.207], [-0.165, 8.834, 22.583], [5.068, 8.618, 18.446], [3.367, 9.898, 19.04], [8.264, 2.975, 14.127], [8.585, 0.813, 20.817], [1.663, 8.498, 18.479], [5.084, 8.786, 20.62], [7.125, 2.121, 15.542], [2.013, 4.345, 16.733], [5.086, 6.064, 20.815], [6.702, 4.899, 18.983], [6.833, 8.835, 22.58], [5.602, 2.882, 14.486], [6.836, 3.586, 22.581], [4.621, 9.651, 16.783], [-0.167, 3.585, 22.578], [-0.165, 4.953, 21.104], [8.586, 7.538, 22.208], [8.586, 6.065, 20.817], [2.429, 9.623, 14.47], [8.48, 4.037, 18.485], [6.806, 4.131, 13.271], [8.569, 5.952, 17.543], [4.907, 6.63, 10.955], [2.309, 3.427, 15.144], [6.589, 10.172, 18.888], [5.08, 0.557, 13.213], [6.959, 2.395, 19.078], [8.139, 1.06, 17.181], [5.227, 2.939, 12.059], [5.637, 6.91, 13.842], [5.71, 8.678, 13.882], [0.751, 2.906, 14.534], [9.889, 2.989, 13.597], [1.797, 1.003, 14.423], [5.56, 1.657, 17.214], [4.098, 8.862, 15.078], [8.065, 0.206, 10.985], [6.745, 5.709, 14.567]]}, "run_times": ["melt and quench of 2 cells with the learned potential PET-MAD, 64 runs (162 atoms): 2,383 to 5,736 s each on 4 vCPUs (AMD EPYC, Intel Xeon).", "r²SCAN relaxation, 128 runs (162 atoms): 90 to 1,083 s each on 16 vCPUs (AMD EPYC, Intel Xeon).", "HSE06 single point, 4 runs (162 atoms): 473 to 665 s each on 16 vCPUs (AMD EPYC, Intel Xeon)."]}